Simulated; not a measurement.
{"formula": "NiRu2Ga3", "space_group": "Cmmm", "property": "surface energy and work function", "of": {"face": "(1 1 0)", "termination": "half a plane of Ni, with Ga at 0.65 Å beneath it as cut"}, "method": {"name": "r²SCAN on a slab", "program": "dft", "known_error": "In our r²SCAN tests, work functions were 0.2 eV too low on average and up to 0.7 (37 faces of 16 crystals), and five elements' mean surface energies within 21% of measurement; compounds' are untested."}, "notes": ["The slab has no spin, so any moment that Ni would take up at the face is left out.", "The surface stress is rough: in our test on one face of a metal, it went from 0.8 to 1.9 N/m with the mesh and the thickness.", "The cut leaves half of one plane on each side, and a face that ends in a whole plane can have very different values.", "The cut breaks 20.0 Ni–Ga (2.56 to 2.59 Å), 20.0 Ru–Ga (2.56 Å), 15.0 Ga–Ga (2.91 to 2.93 Å), 10.0 Ni–Ru (2.86 Å) and 5.0 Ru–Ru (3.05 Å) bonds per nm², for the two new faces together.", "The slab is bare and stoichiometric. A learned potential (PET-OMat) chose its cut and starting positions, from which r²SCAN relaxed it. A reconstruction may have been missed, and no other thickness was tried."], "structure": {"cell": {"a": 4.108, "b": 12.458, "c": 3.056}, "sites": [["Ni", "2a", 0, 0, 0], ["Ru", "4i", 0, 0.3406, 0], ["Ga", "2c", 0.5, 0, 0.5], ["Ga", "4j", 0, 0.1675, 0.5]], "relaxed_in": "r²SCAN", "starting_structure": "a guess, made by putting other elements into another crystal's structure, and relaxing or resizing it with learned potentials", "slab": {"atoms": 48, "thickness_A": 15.6, "surface_cell": {"a": 3.06, "b": 13.12, "gamma": 90.0}}}, "values": {"surface_energy_J_per_m2": 2.05, "work_function_eV": 4.38, "tensile_surface_stress_averaged_over_directions_N_per_m": 1.5, "outer_atoms_move_out_from_slab_middle_A": {"Ni": -0.28}}, "ground_state": {"method": "r²SCAN", "program": "dft", "energy_above_hull_meV_per_atom": 0, "magnetic_order": "none"}, "notes_on_the_results": {"notes": ["Another cut of this face gives 2.07 J/m², as the mean of its two sides."]}, "run_times": {"this_property": ["The learned potential PET-OMat, first guess at the structure, which DFT may not use (6 atoms): 9 s on 4 vCPUs (AMD EPYC).", "The learned potential PET-OMat, screening and relaxations of candidate slabs, 3 runs (at most 112 atoms): from 39 s (1 face) to 2.6 min (13 faces) on 16 vCPUs (Intel Xeon), summing to 4.4 min.", "r²SCAN relaxation in a fixed cell, 4 runs (cell with vacuum): from 24 s (18 atoms, 108 k-points, 4 steps) to 2.8 min (48 atoms, 36 k-points, 5 steps) on 16 vCPUs (Intel Xeon), summing to 6.6 min.", "r²SCAN single point, 8 runs: from 17 s (6 atoms, 2,772 k-points) to 3.6 min (60 atoms, 70 k-points, cell with vacuum) on 16 vCPUs (Intel Xeon), summing to 9.8 min.", "Together these used 5.5 vCPU-hours.", "These runs were for 4 cuts of its faces together."]}}